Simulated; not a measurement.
{"material": "amorphous SiO₂/largely crystalline HfO₂ with an oxide layer of 75% Dy and 25% Zr", "family": "dipole layers between amorphous silica and largely crystalline hafnia", "design": {"dopant": "Dy", "codopant": "Zr", "share": 25}, "added_cations_1e14_per_cm2": {"Dy": 5.44, "Zr": 1.81}, "method": "Learned potentials made this structure. NEP89 quenched the two films, and PET-MAD relaxed them, and then, with every mass set to 25 u, melted the middle of the stack at 5000 K, held it at 3200 K for 4.5 ps, cooled it to 1400 K in 9 ps and then to 100 K, and relaxed it. r²SCAN in our DFT code at 500 eV (PAW, Γ point, dipole correction) then relaxed it for up to 12 steps, towards 0.12 eV/Å. Atoms tagged 0 stayed where the potentials put them, and those tagged 2 moved as one body. The undoped stacks' and crystalline oxides' values were calculated beforehand in our DFT code, with the same PAW files. A threshold shift is the vacuum step of a blank, which is the same stack with a layer of HfO₂, less this stack's. The learned potential is poor for open 4f shells, so it melted Y in place of Dy, and only the DFT relaxation tells the two apart. There Dy is trivalent, with its 4f electrons held in the core, so their levels are left out of the gap.", "check_against_measurements": "This method missed its check: for six elements, differences between mean shifts were 0.32 V off, where 0.25 was allowed and predicting no change gives 0.44. That supports a large change's direction, and not its size. The other quantities are unchecked. Measured with Dy alone, in other stacks: about −0.25 V from a 1 nm cap, of which an unknown share reached the interface (Van Elshocht et al., Journal of Vacuum Science and Technology B 27, 209, 2009). No measured shift was compared for Zr.", "limits": "There is no silicon channel, gate metal or fixed charge, and the layer was put at the interface by hand. The potentials have no explicit long-range electrostatics. PET-MAD's energies favour large dipoles more than r²SCAN's do, so it probably exaggerates differences between layers. The slab's free faces can set its gap. The melt's height is fixed by an assumed volume for each oxide, which the added thickness mostly repeats.", "note": "This is one small glass. Its step scatters from glass to glass by 0.6 to 1.2 V, depending on the layer, so only the mean of many is a prediction. A state's shares are as our DFT code divides it among the atoms, and another division would give other shares.", "caution": "Some of these results are doubtful; see the notes after them.", "zero_of_the_shifts": "The blank only adds HfO₂ to HfO₂, which should shift nothing, yet its vacuum step lies 0.26 ± 0.05 V from that of the stack with no layer, for an unknown cause. So the zero of these shifts is unsure by about that much, and those from the blank were mostly more negative than the measured ones.", "threshold_shift_of_all_cells_V": {"mean": -0.361, "standard_error": 0.074, "cells": 127, "mean_from_the_stack_with_no_layer": -0.1}, "r2SCAN": {"vacuum_step_hafnia_less_silica_eV": -1.048, "slab_gap_eV": 4.35, "highest_filled_state_shares": {"Si": 0.01, "O": 0.93, "Hf": 0.03, "Dy": 0.01, "Zr": 0.02}, "lowest_empty_state_shares": {"Si": 0.0, "O": 0.39, "Hf": 0.61, "Dy": 0.0, "Zr": 0.0}, "threshold_shift_V": -0.2, "largest_force_left_eV_per_angstrom": 0.149, "dopants": {"Dy": {"effective_coordination_number": 4.69, "oxygen_bond_angstrom": 2.248, "share_of_its_oxygens_on_Si": 0.74, "share_of_its_oxygens_on_Hf": 0.3}, "Zr": {"effective_coordination_number": 4.93, "oxygen_bond_angstrom": 2.074, "share_of_its_oxygens_on_Si": 0.2, "share_of_its_oxygens_on_Hf": 0.7}}, "Si_O_Si_bridges": 40, "oxygens_on_one_Si": 16, "O_O_bonds": 0}, "structure_from_the_learned_potentials": {"cell_angstrom": [10.5, 10.5, 29.0], "elements": "Si O O O O O O Si O Si O O Si O Si Si O O O O O O O Si O Si Si Si O Si O O Si O Si O O O Si Si O O O O O O Si Si O O O O O O Si Si O O O O O Si Si O O O O Si O Si O Si Hf O O Hf O O Hf Hf Hf O O Hf O O Hf O O O O O O Hf Hf O O Hf O O O O O O O O Hf O O Hf O O Hf Hf O O Hf O O O O O O Hf O Hf O O O Hf O O O Hf Hf Hf Hf O O O O O Hf Hf Dy Dy O O O O O O Zr Dy O O O O O Zr Dy O O Dy Dy", "tags": "111010101010111010011001010101100011111010010110000111001101001101000001211112221112221121212212111211121112221221221211222121111212212121212222111111111111111111111", "positions_angstrom": [[8.05, 3.217, 11.641], [2.265, 10.135, 11.169], [9.354, 6.94, 13.504], [4.388, 4.452, 6.015], [2.654, 7.296, 11.508], [7.135, 4.186, 5.948], [2.055, 2.079, 11.766], [8.097, 5.47, 6.324], [6.517, 2.655, 11.821], [2.338, 1.19, 5.76], [6.456, 0.988, 9.719], [5.652, 2.505, 7.393], [5.611, 6.266, 8.956], [6.994, 6.423, 9.791], [0.521, 4.148, 13.672], [0.326, 8.301, 8.385], [7.996, 8.441, 11.542], [5.387, 7.601, 7.993], [7.51, 8.94, 6.926], [6.65, 10.49, 12.744], [4.421, 5.488, 12.548], [2.685, 3.723, 7.728], [7.8, 0.941, 7.517], [1.463, 3.453, 11.0], [9.202, 10.196, 5.371], [5.864, 1.398, 12.646], [0.176, 9.542, 5.702], [3.534, 5.853, 11.287], [9.549, 5.746, 5.623], [3.11, 1.035, 11.033], [9.401, 6.255, 10.445], [5.148, 8.707, 5.731], [6.307, 1.23, 8.164], [0.181, 9.492, 7.316], [2.746, 8.671, 10.482], [7.039, 0.62, 16.224], [9.521, 8.485, 9.314], [4.344, 6.123, 9.91], [8.308, 5.435, 9.536], [5.132, 10.328, 5.987], [9.616, 4.531, 14.416], [1.743, 5.409, 5.787], [5.978, 4.854, 8.229], [2.542, 4.63, 10.874], [0.517, 6.892, 7.594], [3.316, 1.621, 9.522], [8.534, 5.57, 13.805], [0.481, 6.482, 6.02], [0.49, 7.967, 5.235], [2.345, 2.781, 5.302], [3.814, 0.568, 5.442], [7.178, 6.038, 14.545], [1.735, 8.438, 9.235], [0.317, 3.932, 12.023], [2.765, 4.144, 6.157], [6.256, 7.944, 6.662], [8.223, 3.932, 10.174], [1.489, 2.062, 18.204], [8.501, 5.274, 7.899], [4.493, 0.972, 11.833], [6.557, 0.323, 5.324], [7.849, 10.387, 6.255], [2.958, 9.715, 15.426], [0.134, 8.412, 11.664], [1.267, 0.123, 5.13], [1.083, 2.87, 9.517], [5.297, 0.058, 7.613], [2.272, 2.344, 8.473], [1.971, 1.234, 7.343], [5.749, 4.013, 6.839], [7.004, 6.656, 6.044], [9.355, 7.878, 10.845], [9.928, 2.268, 23.435], [1.912, 9.441, 14.177], [7.061, 3.993, 20.22], [0.927, 5.723, 19.703], [1.52, 0.452, 20.162], [3.53, 4.017, 23.861], [2.087, 7.515, 22.34], [4.678, 5.765, 23.428], [0.613, 2.551, 16.407], [8.801, 8.166, 16.313], [4.601, 7.5, 19.766], [9.926, 5.767, 23.443], [5.928, 5.766, 21.843], [5.97, 0.515, 23.809], [0.465, 2.471, 19.838], [1.87, 3.971, 20.258], [8.778, 7.518, 23.87], [5.553, 2.185, 14.026], [8.781, 0.524, 23.87], [4.366, 0.648, 20.002], [8.779, 4.016, 23.865], [4.676, 9.263, 23.433], [0.477, 9.005, 19.786], [0.677, 9.26, 21.858], [9.724, 9.863, 14.199], [8.366, 3.869, 18.519], [9.999, 7.191, 19.223], [0.721, 4.019, 23.808], [4.213, 9.458, 18.182], [4.729, 6.077, 17.683], [9.18, 1.94, 19.168], [3.205, 9.264, 22.046], [9.739, 0.948, 16.698], [1.634, 9.127, 18.215], [3.34, 7.551, 18.049], [8.457, 2.268, 22.046], [0.721, 0.517, 23.808], [7.343, 7.517, 22.336], [2.169, 5.837, 18.141], [3.529, 7.515, 23.86], [9.928, 9.267, 23.445], [5.832, 5.84, 19.572], [8.456, 9.269, 22.059], [3.202, 5.766, 22.044], [8.058, 0.599, 18.01], [0.684, 2.266, 21.852], [4.234, 1.96, 17.78], [6.978, 0.55, 20.06], [0.676, 5.77, 21.856], [3.208, 2.264, 22.051], [5.97, 4.022, 23.808], [5.605, 2.284, 19.707], [3.53, 0.513, 23.864], [5.617, 9.35, 19.717], [3.036, 8.223, 16.118], [2.215, 3.726, 16.31], [9.721, 3.733, 17.06], [7.344, 0.518, 22.342], [1.866, 7.515, 20.25], [8.455, 5.768, 22.055], [5.969, 7.512, 23.804], [8.264, 7.722, 18.236], [7.341, 4.019, 22.336], [2.872, 0.472, 18.493], [4.676, 2.266, 23.44], [9.924, 4.32, 19.718], [5.93, 2.272, 21.858], [7.49, 5.764, 18.236], [0.72, 7.518, 23.818], [5.931, 9.262, 21.851], [2.092, 4.015, 22.335], [2.093, 0.514, 22.337], [5.692, 4.49, 13.933], [1.1, 7.492, 13.316], [4.648, 4.085, 19.38], [9.436, 9.592, 18.618], [9.048, 2.017, 12.05], [7.854, 4.554, 12.656], [4.368, 10.473, 15.211], [1.512, 5.393, 13.788], [3.741, 4.217, 17.426], [6.292, 9.616, 10.697], [6.877, 2.423, 18.076], [4.31, 8.909, 10.285], [0.713, 2.588, 14.254], [6.924, 9.261, 18.165], [5.09, 3.765, 15.96], [5.376, 1.563, 16.021], [8.023, 8.676, 14.122], [7.134, 7.564, 20.142], [2.104, 0.314, 16.368], [0.077, 9.568, 16.369], [0.137, 0.814, 12.911]]}, "structure_after_r2SCAN": {"cell_angstrom": [10.5, 10.5, 29.0], "elements": "Si O O O O O O Si O Si O O Si O Si Si O O O O O O O Si O Si Si Si O Si O O Si O Si O O O Si Si O O O O O O Si Si O O O O O O Si Si O O O O O Si Si O O O O Si O Si O Si Hf O O Hf O O Hf Hf Hf O O Hf O O Hf O O O O O O Hf Hf O O Hf O O O O O O O O Hf O O Hf O O Hf Hf O O Hf O O O O O O Hf O Hf O O O Hf O O O Hf Hf Hf Hf O O O O O Hf Hf Dy Dy O O O O O O Zr Dy O O O O O Zr Dy O O Dy Dy", "tags": "111010101010111010011001010101100011111010010110000111001101001101000001211112221112221121212212111211121112221221221211222121111212212121212222111111111111111111111", "positions_angstrom": [[7.982, 3.167, 11.575], [2.156, 10.218, 11.007], [9.257, 6.897, 13.472], [4.388, 4.452, 6.015], [2.538, 7.354, 11.49], [7.135, 4.186, 5.948], [2.057, 2.162, 11.732], [8.097, 5.47, 6.324], [6.44, 2.639, 11.824], [2.338, 1.19, 5.76], [6.445, 1.015, 9.718], [5.652, 2.505, 7.393], [5.569, 6.263, 8.949], [6.938, 6.405, 9.804], [0.472, 4.128, 13.534], [0.326, 8.301, 8.385], [7.898, 8.44, 11.463], [5.387, 7.601, 7.993], [7.51, 8.94, 6.926], [6.513, 10.484, 12.768], [4.339, 5.617, 12.462], [2.685, 3.723, 7.728], [7.8, 0.941, 7.517], [1.405, 3.484, 10.934], [9.202, 10.196, 5.371], [5.74, 1.409, 12.638], [0.176, 9.542, 5.702], [3.413, 5.928, 11.212], [9.549, 5.746, 5.623], [3.051, 1.081, 10.989], [9.336, 6.258, 10.442], [5.148, 8.707, 5.731], [6.307, 1.23, 8.164], [0.181, 9.492, 7.316], [2.673, 8.716, 10.471], [6.296, 0.825, 16.028], [9.509, 8.482, 9.296], [4.261, 6.161, 9.849], [8.253, 5.425, 9.529], [5.132, 10.328, 5.987], [9.581, 4.513, 14.377], [1.743, 5.409, 5.787], [5.978, 4.854, 8.229], [2.451, 4.689, 10.794], [0.517, 6.892, 7.594], [3.346, 1.681, 9.504], [8.438, 5.523, 13.752], [0.481, 6.482, 6.02], [0.49, 7.967, 5.235], [2.345, 2.781, 5.302], [3.814, 0.568, 5.442], [7.047, 6.003, 14.42], [1.726, 8.426, 9.204], [0.212, 3.957, 11.896], [2.765, 4.144, 6.157], [6.256, 7.944, 6.662], [8.134, 3.914, 10.122], [0.453, 2.247, 17.82], [8.501, 5.274, 7.899], [4.438, 0.907, 11.76], [6.557, 0.323, 5.324], [7.849, 10.387, 6.255], [2.279, 9.97, 15.11], [0.022, 8.456, 11.68], [1.267, 0.123, 5.13], [1.049, 2.842, 9.472], [5.297, 0.058, 7.613], [2.272, 2.344, 8.473], [1.971, 1.234, 7.343], [5.749, 4.013, 6.839], [7.004, 6.656, 6.044], [9.292, 7.881, 10.814], [8.921, 2.538, 23.135], [1.67, 9.792, 13.617], [6.072, 4.26, 19.91], [0.01, 6.001, 19.393], [0.592, 0.735, 19.852], [2.523, 4.287, 23.562], [1.08, 7.786, 22.04], [3.671, 6.035, 23.128], [-0.445, 2.9, 16.024], [8.043, 8.353, 16.102], [3.641, 7.763, 19.438], [8.919, 6.037, 23.144], [4.921, 6.036, 21.543], [4.963, 0.785, 23.51], [-0.452, 2.732, 19.502], [0.916, 4.233, 19.949], [7.771, 7.788, 23.571], [5.246, 2.265, 13.92], [7.774, 0.794, 23.57], [3.411, 0.906, 19.671], [7.772, 4.286, 23.566], [3.67, 9.533, 23.134], [-0.414, 9.275, 19.517], [-0.33, 9.531, 21.559], [9.449, 9.821, 14.057], [7.384, 4.136, 18.196], [9.073, 7.478, 18.98], [-0.286, 4.289, 23.508], [3.315, 9.724, 17.829], [3.826, 6.358, 17.332], [8.217, 2.262, 18.908], [2.198, 9.534, 21.746], [8.901, 1.219, 16.4], [0.772, 9.364, 17.947], [2.45, 7.816, 17.713], [7.45, 2.538, 21.746], [-0.286, 0.787, 23.508], [6.336, 7.788, 22.037], [1.233, 6.191, 17.834], [2.522, 7.785, 23.561], [8.922, 9.537, 23.146], [4.884, 6.11, 19.272], [7.449, 9.54, 21.759], [2.195, 6.036, 21.745], [7.197, 0.85, 17.785], [-0.323, 2.536, 21.553], [3.272, 2.271, 17.481], [6.018, 0.828, 19.776], [-0.331, 6.04, 21.557], [2.201, 2.534, 21.752], [4.964, 4.292, 23.509], [4.626, 2.558, 19.412], [2.523, 0.784, 23.565], [4.682, 9.612, 19.408], [2.106, 8.394, 15.661], [1.207, 4.052, 16.17], [8.468, 3.933, 16.592], [6.337, 0.788, 22.042], [0.92, 7.785, 19.982], [7.448, 6.039, 21.756], [4.962, 7.782, 23.504], [7.368, 7.965, 17.972], [6.334, 4.289, 22.037], [1.954, 0.757, 18.142], [3.67, 2.536, 23.141], [9.038, 4.612, 19.225], [4.924, 2.542, 21.558], [6.541, 6.047, 17.956], [-0.287, 7.788, 23.518], [4.924, 9.532, 21.552], [1.085, 4.285, 22.036], [1.086, 0.784, 22.038], [5.487, 4.541, 13.832], [0.982, 7.55, 13.394], [3.687, 4.374, 19.04], [8.563, 9.872, 18.35], [8.967, 1.951, 11.901], [7.837, 4.493, 12.604], [3.704, 10.71, 15.128], [1.453, 5.388, 13.637], [2.872, 4.477, 17.056], [6.186, 9.66, 10.674], [5.882, 2.646, 17.765], [4.24, 8.915, 10.295], [0.471, 2.543, 14.069], [6.047, 9.504, 17.921], [4.293, 3.984, 15.638], [4.667, 1.819, 15.871], [7.75, 8.607, 13.853], [6.163, 7.82, 19.864], [1.305, 0.434, 16.027], [-0.723, 9.824, 16.247], [0.058, 0.646, 12.73]]}, "notes_on_the_results": {"known_limit": "Where our DFT code holds a lanthanide's 4f shell in the core, it uses pslibrary's PAW files with an added f projector. That projector was set by agreement with VASP, so a repeat in VASP isn't wholly independent. "}, "run_times": ["melt and quench of 2 cells with the learned potential PET-MAD, 64 runs (165 atoms): 3,005 to 5,240 s each on 4 vCPUs (AMD EPYC).", "r²SCAN relaxation in our DFT code, 128 runs (165 atoms): 149 to 958 s each on 16 vCPUs (AMD EPYC, Intel Xeon).", "HSE06 single point in our DFT code, 4 runs (165 atoms): 611 to 1,019 s each on 16 vCPUs (AMD EPYC, Intel Xeon)."]}